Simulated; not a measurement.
{"material": "amorphous Zr₆₄Ti₈Nb₆Te₂₂ oxide", "nominal_atomic_percent": {"Nb": 1.98, "O": 67.0, "Te": 7.26, "Ti": 2.64, "Zr": 21.12}, "how_its_cells_were_made": "The learned potential PET-MAD-S 1.6 cooled 6 melts of about 100 atoms (starting temperature 3400 to 3900 K) at 74 to 87 K/ps, with its pressure corrected to DFT's, to 45% of their starting temperature, and then to 300 K in a few ps. VASP, in r²SCAN+rVV10 without spin, then relaxed each glass's atoms and volume at 0 K. Springs kept the hot anions from pairing. So fast a quench leaves more disorder than a real glass has, and the composition may really crystallise or unmix.", "cell": "Number 1 of 6. One cell's values scatter about the glass's.", "atoms_in_the_cell": {"Nb": 2, "O": 67, "Te": 7, "Ti": 3, "Zr": 21}, "structure": {"method": "A learned potential's quench, last relaxed in r²SCAN+rVV10 by our DFT code.", "cubic_cell_side_angstrom": 10.908, "positions_angstrom": {"Nb": [[4.79, 2.38, 7.94], [6.03, 2.44, 2.26]], "O": [[7.6, 5.99, 3.63], [7.35, 3.74, 1.46], [3.33, 7.39, 9.62], [3.28, 4.27, 4.15], [10.59, 0.67, 4.63], [5.98, 7.93, 9.81], [1.43, 10.45, 8.66], [6.25, 6.37, 7.55], [6.96, 10.74, 3.72], [4.54, 6.24, 2.25], [9.4, 9.43, 4.37], [8.06, 7.24, 5.92], [2.12, 3.47, 9.76], [5.89, 2.72, 9.37], [4.92, 3.2, 1.04], [5.21, 0.38, 7.61], [10.65, 7.6, 2.73], [6.47, 3.66, 3.9], [4.82, 5.43, 9.99], [3.87, 9.9, 9.3], [10.46, 3.35, 5.43], [0.56, 2.19, 7.83], [5.96, 2.4, 6.44], [4.56, 8.37, 7.32], [9.09, 10.76, 2.09], [3.09, 1.41, 8.35], [4.64, 5.96, 5.59], [7.9, 8.27, 2.62], [8.0, 4.48, 6.13], [4.85, 0.52, 1.8], [7.88, 10.55, 8.63], [2.11, 5.72, 8.09], [0.15, 9.28, 10.76], [2.61, 10.57, 0.5], [7.17, 1.27, 1.37], [6.6, 6.26, 0.83], [2.66, 8.12, 1.1], [9.14, 2.36, 3.15], [5.95, 10.61, 10.51], [0.87, 9.97, 2.69], [6.68, 9.56, 6.46], [4.38, 4.16, 7.47], [10.31, 10.35, 6.93], [1.89, 0.24, 5.83], [0.61, 7.99, 8.62], [8.23, 9.24, 0.21], [4.24, 10.65, 5.3], [10.36, 5.89, 7.34], [1.06, 2.83, 3.05], [8.7, 2.19, 7.93], [8.69, 7.86, 8.65], [10.04, 0.53, 9.71], [1.79, 5.94, 5.55], [1.67, 5.67, 2.87], [2.43, 8.24, 3.92], [5.39, 7.8, 4.05], [5.54, 8.59, 1.5], [10.1, 5.28, 3.7], [3.36, 2.41, 5.91], [10.38, 3.95, 1.1], [5.01, 1.84, 4.04], [1.93, 8.7, 6.58], [10.73, 7.72, 5.54], [8.22, 1.25, 5.45], [7.85, 5.31, 9.52], [1.32, 5.92, 10.88], [9.62, 6.97, 0.57]], "Te": [[3.17, 1.15, 4.52], [8.32, 1.27, 9.48], [0.96, 4.88, 9.36], [4.26, 0.57, 10.88], [1.4, 1.48, 9.31], [2.68, 9.49, 2.47], [10.59, 2.27, 1.93]], "Ti": [[6.4, 7.08, 2.67], [8.89, 0.23, 3.9], [0.88, 6.96, 6.88]], "Zr": [[4.88, 3.88, 5.28], [9.97, 9.03, 1.48], [4.58, 7.14, 0.35], [6.43, 4.34, 10.76], [10.07, 9.45, 8.75], [1.07, 4.41, 4.46], [7.94, 7.27, 10.45], [3.4, 6.42, 3.94], [0.45, 9.67, 5.24], [3.15, 10.15, 7.21], [0.11, 5.86, 1.66], [8.33, 5.89, 7.52], [4.29, 6.2, 8.19], [9.17, 7.35, 4.16], [2.02, 8.86, 10.01], [6.06, 7.66, 5.94], [5.96, 9.56, 8.61], [10.07, 1.64, 6.41], [6.91, 10.15, 1.63], [6.29, 0.46, 5.61], [8.45, 4.09, 4.29]]}}, "density": {"method": "The volume that VASP's r²SCAN+rVV10 gave after the learned potential's quench.", "known_error": "It was 4% from the measured density (root mean square) in 45 oxide glasses and dense films.", "g_per_cm3": 5.39}, "thermal_conductivity": {"method": "Calculated by the harmonic theory of Allen and Feldman, in r²SCAN+rVV10 without spin, by our plane-wave PAW DFT code. That relaxed the cell's atoms again at its volume, to 0.003 eV/Å, and found its force constants by perturbation theory, at 500 eV and Γ. They were interpolated to 4×4×4 wavevectors, with the long-ranged forces of the Born charges. A mode's diffusivity sums its couplings to the others by the heat flux, and we gave that sum's delta function a Gaussian's standard deviation of 1.1 meV, which is four spacings of the lower half of the modes. The modes have Bose–Einstein statistics, and the structure is frozen at every temperature. Anharmonicity, the long free paths of sound waves, any electrons' heat and a film's interfaces are left out.", "known_error": "It usually reads low, and it failed its check on films. For about 55 bulk oxide glasses at room temperature, it gave a median 0.8 of the measured value, and 0.65 to 1.1 for eight in ten. About a quarter of those were measured as diffusivities, which we multiplied by our own heat capacities. For 19 oxide and nitride films the median was 0.8 too, but that range was 0.5 to 1.6, and it predicted the changes between one laboratory's films no better than assuming none. In–Zn and In–Ga–Zn oxides read 0.45 to 0.75, and no oxide of Hf or Zr could be checked. Other temperatures are nearly unchecked, and the cold values can be much lower still, as Si₃N₄'s was at 100 K.", "at_300_k_w_per_m_k": 0.857, "along_x_y_and_z_at_300_k_w_per_m_k": [0.827, 0.839, 0.907], "by_temperature_w_per_m_k": {"100 K": 0.405, "150 K": 0.579, "200 K": 0.705, "250 K": 0.794, "300 K": 0.857, "400 K": 0.936, "500 K": 0.98, "600 K": 1.01}}, "dielectric_response": {"method": "Perturbation theory in r²SCAN+rVV10 by our DFT code, on a shifted 2×2×2 mesh, with the ions' part from the harmonic modes at Γ. One soft mode can dominate that part in a cell.", "known_error": "These weren't themselves checked against measurements. In 356 oxide cells both constants were a median 2% above those of a method in VASP, whose static constant erred by about 25% against measured oxides. That one was 1.6 to 1.8 times too high for five of nine films with much La or Zr, and only 0.4 to 0.6 of the four highest measured constants, those of Nb₂O₅, SrTa₂O₆, LaLuO₃ and a bismuth borate.", "electronic_dielectric_constant": 4.78, "static_dielectric_constant": 22.7, "mean_born_charges_e": {"Nb": 5.62, "O": -2.47, "Te": 3.94, "Ti": 5.1, "Zr": 5.3}}, "run_times": ["r²SCAN+rVV10 relaxation, perturbation theory with a field and Allen–Feldman sums in our DFT code (100 atoms): 629 s on 16 vCPUs (AMD EPYC)."]}